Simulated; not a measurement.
{"formula": "C12H9BrN2O", "space_group": "P-1", "property": "electric field gradients and quadrupole couplings", "method": {"name": "r²SCAN+rVV10", "program": "dft", "known_error": "In our tests on 74 crystals, 83 quadrupole couplings of various elements lay typically 10% from the measured ones, and within 25% four times in five, though small ones can be far off."}, "notes": ["The gradients are for atoms at rest. Vzz is the tensor's principal value of largest size. A coupling is the size of eQVzz/h, for the isotope's tabulated quadrupole moment Q (Stone, IAEA, INDC(NDS)-0833, 2021). A site's number counts its element's sites in the structure's order.", "Our tests had no ²H, and no ¹⁴N in a molecule. Where water or a CH₃, NH₃ or NH₄ group turns, a measured coupling is an average, and can be far smaller.", "The remaining notes are on the crystal's structure and ground state.", "In a crystal of molecules, the gap in r²SCAN+rVV10 was typically 35 to 45% narrower than by G₀W₀ in our tests."], "caution": "Some of these results are doubtful; see the notes after them.", "structure": {"cell": {"a": 6.067, "b": 7.968, "c": 10.841, "alpha": 90.87, "beta": 88.45, "gamma": 78.92}, "sites": [["C", "2i", -0.0054, 0.0408, 0.2405], ["C", "2i", 0.0654, 0.9411, 0.3415], ["C", "2i", 0.0892, 0.4491, 0.3034], ["C", "2i", 0.1026, 0.4583, 0.7487], ["C", "2i", 0.1041, 0.6391, 0.0984], ["C", "2i", 0.1102, 0.7435, 0.9851], ["C", "2i", 0.1527, 0.0787, 0.1543], ["C", "2i", 0.2963, 0.4525, 0.247], ["C", "2i", 0.2926, 0.8805, 0.356], ["C", "2i", 0.3055, 0.5514, 0.1436], ["C", "2i", 0.3813, 0.0157, 0.1709], ["C", "2i", 0.4518, 0.9168, 0.2713], ["H", "2i", 0.0574, 0.0878, 0.5916], ["H", "2i", 0.0746, 0.3742, 0.3848], ["H", "2i", 0.1817, 0.9089, 0.7707], ["H", "2i", 0.2247, 0.2071, -0.0019], ["H", "2i", 0.2678, 0.4584, 0.7074], ["H", "2i", 0.3712, 0.1324, 0.7175], ["H", "2i", 0.4493, 0.377, 0.2813], ["H", "2i", 0.4632, 0.5602, 0.0976], ["H", "2i", 0.5048, 0.0492, 0.1064], ["O", "2i", 0.2887, 0.7556, 0.9331], ["N", "2i", 0.0971, 0.3664, 0.85], ["N", "2i", 0.0965, 0.1801, 0.0519], ["Br", "2i", 0.3931, 0.7435, 0.4933]], "relaxed_in": "r²SCAN+rVV10", "starting_structure": "a measured one from the Crystallography Open Database"}, "values": {"sites": {"C1": {"Vzz_1e21_V_per_m2": 2.5, "asymmetry": 0.36}, "C2": {"Vzz_1e21_V_per_m2": 2.5, "asymmetry": 0.17}, "C3": {"Vzz_1e21_V_per_m2": 3.17, "asymmetry": 0.1}, "C4": {"Vzz_1e21_V_per_m2": 2.91, "asymmetry": 0.62}, "C5": {"Vzz_1e21_V_per_m2": 2.32, "asymmetry": 0.6}, "C6": {"Vzz_1e21_V_per_m2": 3.16, "asymmetry": 0.65}, "C7": {"Vzz_1e21_V_per_m2": -2.96, "asymmetry": 0.11}, "C8": {"Vzz_1e21_V_per_m2": 3.68, "asymmetry": 0.1}, "C9": {"Vzz_1e21_V_per_m2": -3.38, "asymmetry": 0.92}, "C10": {"Vzz_1e21_V_per_m2": 3.46, "asymmetry": 0.11}, "C11": {"Vzz_1e21_V_per_m2": 2.45, "asymmetry": 0.2}, "C12": {"Vzz_1e21_V_per_m2": 2.68, "asymmetry": 0.22}, "H1": {"Vzz_1e21_V_per_m2": 2.87, "asymmetry": 0.07, "isotope": "2H", "quadrupole_coupling_size_MHz": 0.198, "highest_NQR_line_MHz": 0.152}, "H2": {"Vzz_1e21_V_per_m2": 2.87, "asymmetry": 0.05, "isotope": "2H", "quadrupole_coupling_size_MHz": 0.198, "highest_NQR_line_MHz": 0.151}, "H3": {"Vzz_1e21_V_per_m2": 2.89, "asymmetry": 0.05, "isotope": "2H", "quadrupole_coupling_size_MHz": 0.199, "highest_NQR_line_MHz": 0.152}, "H4": {"Vzz_1e21_V_per_m2": 3.33, "asymmetry": 0.17, "isotope": "2H", "quadrupole_coupling_size_MHz": 0.23, "highest_NQR_line_MHz": 0.182}, "H5": {"Vzz_1e21_V_per_m2": 2.8, "asymmetry": 0.07, "isotope": "2H", "quadrupole_coupling_size_MHz": 0.194, "highest_NQR_line_MHz": 0.149}, "H6": {"Vzz_1e21_V_per_m2": 2.9, "asymmetry": 0.07, "isotope": "2H", "quadrupole_coupling_size_MHz": 0.2, "highest_NQR_line_MHz": 0.154}, "H7": {"Vzz_1e21_V_per_m2": 2.89, "asymmetry": 0.04, "isotope": "2H", "quadrupole_coupling_size_MHz": 0.2, "highest_NQR_line_MHz": 0.152}, "H8": {"Vzz_1e21_V_per_m2": 2.85, "asymmetry": 0.04, "isotope": "2H", "quadrupole_coupling_size_MHz": 0.197, "highest_NQR_line_MHz": 0.15}, "H9": {"Vzz_1e21_V_per_m2": 2.76, "asymmetry": 0.1, "isotope": "2H", "quadrupole_coupling_size_MHz": 0.191, "highest_NQR_line_MHz": 0.148}, "O": {"Vzz_1e21_V_per_m2": -15.4, "asymmetry": 0.17, "isotope": "17O", "quadrupole_coupling_size_MHz": 9.56, "highest_NQR_line_MHz": 2.85}, "N1": {"Vzz_1e21_V_per_m2": -9.49, "asymmetry": 0.29, "isotope": "14N", "quadrupole_coupling_size_MHz": 4.69, "highest_NQR_line_MHz": 3.86}, "N2": {"Vzz_1e21_V_per_m2": -6.63, "asymmetry": 0.38, "isotope": "14N", "quadrupole_coupling_size_MHz": 3.28, "highest_NQR_line_MHz": 2.77}, "Br": {"Vzz_1e21_V_per_m2": 72.2, "asymmetry": 0.06, "Vzz_axis": "towards a neighbouring C", "isotope": "79Br", "quadrupole_coupling_size_MHz": 539, "highest_NQR_line_MHz": 270}}}, "ground_state": {"method": "r²SCAN+rVV10", "program": "dft", "energy_above_hull_meV_per_atom": 259, "magnetic_order": "none"}, "notes_on_the_results": {"notes": ["By Löwdin's projections, Br's p orbital along the axis of Vzz holds 1.22 electrons, and the two across it 1.95 each on average. These counts move charge from anions to cations, so they compare only between sites with like neighbours, and to about 0.03 electron. In our tests such counts followed large changes of a gradient, but not always those of about 10%.", "Where the asymmetry is near 1, Vzz's sign and axis say little.", "The remaining notes are on the crystal's structure and ground state.", "Its volume ends 7% smaller than in the measured structure from which it began. The calculation leaves out thermal and zero-point expansion."]}, "run_times": {"this_property": ["r²SCAN+rVV10 single point with electric field gradients (50 atoms, 72 k-points): 13 s on 16 vCPUs (AMD EPYC).", "r²SCAN+rVV10 single point (50 atoms, 72 k-points): 28 s on 16 vCPUs (AMD EPYC).", "Together these used 11 vCPU-minutes."]}}